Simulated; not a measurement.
{"series": "Reduction of W(V) with n × fluoride, at a net charge of −1, to W(IV), with a proton for each electron", "what_changes": "the number of ligands, n", "about": "These values are gathered from the members' own records, and the series may have further members that aren't given here. A pair of members is compared in the methods that have both. The methods disagree on it if two put it in opposite orders, each by more than any stated margin, and it's otherwise too close to tell if one is within that margin. Signs are counted likewise. A percentage is null where the mean size is within the margin. Agreement between methods doesn't show that they're right.", "quantities": [{"quantity": "standard potential against the hydrogen electrode, in V, with 12 outer waters", "methods_and_checks": ["Single points in def2-TZVPD and SMD water, with any CCSD(T) in a local approximation (DLPNO) and near its basis limit, on B3LYP-D4's structures and vibrations of the lowest forms that a learned potential proposed, at 25 °C. Any CCSD(T) has ωB97M-V's outer waters. All methods share their arrangements, which scatter by about 6 kJ/mol a solute, so small differences between members may be chance. Against 76 potentials that were measured, or follow from measured constants, ωB97M-V's values with 12 outer waters were 0.20 V off on average (34% of their mean size), with a mean error of +0.12. The other methods' average misses were: PBE0-D3(BJ) 0.19, r²SCAN-D4 0.31, CCSD(T) 0.08 (on 12). Between like-charged cases that differ only in the ion or the ligand, the 104 changes were off by 35% of their measured mean size, and 96% of the 83 of 0.2 V or more had the right sign. Within one oxidation state, the 46 changes were off by 14% of their measured mean size, and 100% of the 35 of 0.2 V or more had the right sign. The check of ωB97M-V, whose marks were 0.3 V, 50% and 85%, was passed."], "members": [{"member": "n = 1", "note": "[WOF(OH)₃]⁻ + H₂O + H⁺ + e⁻ ⇌ [WF(OH)₄(H₂O)]⁻.", "ωB97M-V": -0.84, "PBE0-D3(BJ)": -1.01, "r²SCAN-D4": -1.14}, {"member": "n = 2", "note": "[WOF₂(OH)₂]⁻ + H₂O + H⁺ + e⁻ ⇌ [WF₂(OH)₃(H₂O)]⁻.", "ωB97M-V": -0.79, "PBE0-D3(BJ)": -1.02, "r²SCAN-D4": -1.14}, {"member": "n = 3", "note": "[WOF₃(OH)(H₂O)]⁻ + H⁺ + e⁻ ⇌ [WF₃(OH)₂(H₂O)]⁻. Its record lists a doubt.", "ωB97M-V": -0.78, "PBE0-D3(BJ)": -0.82, "r²SCAN-D4": -1.09}, {"member": "n = 4", "note": "[WOF₄(H₂O)]⁻ + H⁺ + e⁻ ⇌ [WF₄(OH)(H₂O)]⁻.", "ωB97M-V": -0.66, "PBE0-D3(BJ)": -0.71, "r²SCAN-D4": -0.93}], "agreement": {"margin": 0.05, "all methods": {"on_each_member's_sign": {"agree": 4, "disagree": 0}, "on_each_pair's_order": {"agree": 3, "disagree": 0, "too_close_to_tell": 3}}, "PBE0-D3(BJ) against ωB97M-V": {"on_each_member's_sign": {"agree": 4, "disagree": 0}, "on_each_pair's_order": {"agree": 4, "disagree": 0, "too_close_to_tell": 2}, "mean_difference": -0.122, "mean_absolute_difference_as_percent_of_the_mean_size": 16.0, "mean_absolute_difference_in_changes_between_members_as_percent_of_their_mean_size": 125.5}, "r²SCAN-D4 against ωB97M-V": {"on_each_member's_sign": {"agree": 4, "disagree": 0}, "on_each_pair's_order": {"agree": 3, "disagree": 0, "too_close_to_tell": 3}, "mean_difference": -0.307, "mean_absolute_difference_as_percent_of_the_mean_size": 40.1, "mean_absolute_difference_in_changes_between_members_as_percent_of_their_mean_size": 45.5}}}, {"quantity": "standard potential against the hydrogen electrode, in V, with no outer waters", "methods_and_checks": ["Single points in def2-TZVPD and SMD water, with any CCSD(T) in a local approximation (DLPNO) and near its basis limit, on B3LYP-D4's structures and vibrations of the lowest forms that a learned potential proposed, at 25 °C. Each species' form was chosen by ωB97M-V, allowing for outer waters, and so needn't be its lowest without them, or in another method. Against 76 potentials that were measured, or follow from measured constants, ωB97M-V's values with no outer waters were 0.47 V off on average (83% of their mean size), with a mean error of +0.43. The other methods' average misses were: PBE0-D3(BJ) 0.36, r²SCAN-D4 0.27, LC-ωPBE-D3(BJ) 0.44, CCSD(T) 0.29 (on 12). Between like-charged cases that differ only in the ion or the ligand, the 104 changes were off by 29% of their measured mean size, and 99% of the 83 of 0.2 V or more had the right sign. Within one oxidation state, the 46 changes were off by 18% of their measured mean size, and 100% of the 35 of 0.2 V or more had the right sign. The check of ωB97M-V, whose marks were 0.3 V, 50% and 85%, was missed."], "members": [{"member": "n = 1", "note": "[WOF(OH)₃]⁻ + H₂O + H⁺ + e⁻ ⇌ [WF(OH)₄(H₂O)]⁻.", "ωB97M-V": -1.18, "PBE0-D3(BJ)": -1.32, "r²SCAN-D4": -1.48, "LC-ωPBE-D3(BJ)": -1.16}, {"member": "n = 2", "note": "[WOF₂(OH)₂]⁻ + H₂O + H⁺ + e⁻ ⇌ [WF₂(OH)₃(H₂O)]⁻.", "ωB97M-V": -1.06, "PBE0-D3(BJ)": -1.19, "r²SCAN-D4": -1.35, "LC-ωPBE-D3(BJ)": -1.03}, {"member": "n = 3", "note": "[WOF₃(OH)(H₂O)]⁻ + H⁺ + e⁻ ⇌ [WF₃(OH)₂(H₂O)]⁻. Its record lists a doubt.", "ωB97M-V": -0.99, "PBE0-D3(BJ)": -1.06, "r²SCAN-D4": -1.29, "LC-ωPBE-D3(BJ)": -0.91}, {"member": "n = 4", "note": "[WOF₄(H₂O)]⁻ + H⁺ + e⁻ ⇌ [WF₄(OH)(H₂O)]⁻.", "ωB97M-V": -0.87, "PBE0-D3(BJ)": -0.93, "r²SCAN-D4": -1.16, "LC-ωPBE-D3(BJ)": -0.79}], "agreement": {"margin": 0.05, "all methods": {"on_each_member's_sign": {"agree": 4, "disagree": 0}, "on_each_pair's_order": {"agree": 6, "disagree": 0}}, "PBE0-D3(BJ) against ωB97M-V": {"on_each_member's_sign": {"agree": 4, "disagree": 0}, "on_each_pair's_order": {"agree": 6, "disagree": 0}, "mean_difference": -0.1, "mean_absolute_difference_as_percent_of_the_mean_size": 9.8, "mean_absolute_difference_in_changes_between_members_as_percent_of_their_mean_size": 30.0}, "r²SCAN-D4 against ωB97M-V": {"on_each_member's_sign": {"agree": 4, "disagree": 0}, "on_each_pair's_order": {"agree": 6, "disagree": 0}, "mean_difference": -0.295, "mean_absolute_difference_as_percent_of_the_mean_size": 28.8, "mean_absolute_difference_in_changes_between_members_as_percent_of_their_mean_size": 4.0}, "LC-ωPBE-D3(BJ) against ωB97M-V": {"on_each_member's_sign": {"agree": 4, "disagree": 0}, "on_each_pair's_order": {"agree": 6, "disagree": 0}, "mean_difference": 0.0525, "mean_absolute_difference_as_percent_of_the_mean_size": 5.1, "mean_absolute_difference_in_changes_between_members_as_percent_of_their_mean_size": 23.0}}}]}